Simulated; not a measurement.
{"formula": "Mg6ZrO8", "space_group": "Fm-3m", "property": "point defect", "of": {"defect": "Mg on Zr's site"}, "method": {"name": "HSE06 supercell at one k-point, with the atoms held where r²SCAN left them after a search in PBEsol, and corrected for its size", "program": "VASP 6.6.1, with our DFT code for the band gap and the permittivities, and pydefect 0.10.1 for the correction", "known_error": "This sort of defect wasn't checked systematically, but donors' levels deeper than 0.1 eV were 0.3 eV from measured ones on average, and anion vacancies' 0.5 eV; it binds localised holes less deeply than our study in r²SCAN, by up to 2 eV in the widest gaps."}, "notes": ["This Mg has no valence electron left to give once the defect's charge is −2, so at 0 the further holes are on the host's atoms. Only the nearest neighbours are listed, so longer bonds may be left out.", "The remaining notes are on the crystal's structure and ground state.", "The gap in r²SCAN is typically 20 to 30% too narrow, by our tests."], "caution": "Some of these results are doubtful; see the notes after them.", "values": {"host_band_gap_eV": 6.21, "stable_charges": [0, -1, -2], "transition_levels": [{"charges": "0/-1", "above_valence_band_eV": 0.78, "below_conduction_band_eV": 5.43}, {"charges": "-1/-2", "above_valence_band_eV": 1.52, "below_conduction_band_eV": 4.69}]}, "structure": {"cell": {"a": 8.577}, "sites": [["Mg", "24d", 0, 0.25, 0.25], ["Zr", "4a", 0, 0, 0], ["O", "8c", 0.25, 0.25, 0.25], ["O", "24e", 0.2404, 0, 0]], "relaxed_in": "r²SCAN", "starting_structure": "a guess, made by putting other elements into a structure that a learned potential had relaxed, and scaling its cell"}, "ground_state": {"method": "r²SCAN", "program": "our DFT code", "energy_above_hull_meV_per_atom": 139, "magnetic_order": "none"}, "notes_on_the_results": {"notes": ["The perfect crystal gains by a distortion that a defect or a carrier set off in another calculation, so it is probably unstable at 0 K, and these numbers are for the undistorted form.", "Charges from +2 to −2 were calculated, in a supercell of 90 atoms whose images lie 10.5 Å apart. There, at one mean-value k-point, away from Γ, VASP relaxed 18 defect structures with PBEsol, and then, with r²SCAN, the best at each charge that the defect held. A relaxation stops, often at its first step in the second functional, once it is predicted to gain under 4 meV more in the first or 8 meV in the second, and that gain is counted. One that runs out of steps may have up to 50 meV left. The size correction (after Kumagai and Oba) uses a static permittivity of 12.2.", "VASP then ran HSE06 on three of the defect's structures and on the perfect cell, with the atoms held. Those are the states that were stable in r²SCAN or might become so, and the hybrid hasn't tested any other charge. The valence-band top is the perfect cell's highest level, moved by r²SCAN's step from its k-point to the true top, and the gap of 6.2 eV is HSE06's by our DFT code.", "As the Fermi level rises through the gap, the defect's charge goes from 0 to −1, then −2. (0/−1) lies 0.78 eV above the valence-band top and 5.43 eV below the conduction-band bottom. (−1/−2) lies 1.52 eV above the valence-band top and 4.69 eV below the conduction-band bottom. No positive state was found to be stable in the gap.", "Counting from the valence-band top, the study from r²SCAN's energies, in the same gap, has (0/−1) not settled; (−1/−2) at 2.32 eV. That study's energy at a charge of −1 isn't plain r²SCAN's, whose self-interaction tends to spread a carrier. The trapped hole's energy is taken from its orbital, as calculated in the same structure without that carrier.", "At a charge of −2, it has 6 O at 2.04 Å, where Zr had 6 O at 2.06 Å. At a charge of −1, with one unpaired electron and 76% of the atoms' spin on one O, it has 6 O at 1.97 to 2.21 Å, where Zr had 6 O at 2.06 Å. At a charge of 0, it has 6 O at 1.93 to 2.04 Å, where Zr had 6 O at 2.06 Å.", "With self-interaction taken out, the study in r²SCAN traps a hole 2.32 eV from the valence-band top, at a charge of −1. Methods can differ by half an eV or more on such a carrier, even on one structure.", "HSE06 often makes so wide a gap too narrow, by a few tenths of an eV or, in the widest, by over 2 eV, so levels may lie further from one edge or both than is given, and one just inside the true gap may be missed."]}, "run_times": {"this_property": ["Our DFT code, r²SCAN single point (15 atoms, 4×4×4 k-mesh): 4 s on 4 vCPUs (AMD EPYC).", "Our DFT code, HSE06 single point with band energies (15 atoms, 3×3×3 k-mesh, bands at 1 k-point): 13 s on 16 vCPUs (AMD EPYC).", "Our DFT code, r²SCAN single point with band energies (15 atoms, 5×5×5 k-mesh, bands at 4 k-points): 6 s on 4 vCPUs (AMD EPYC).", "Our DFT code, r²SCAN DFPT Γ-point phonons, permittivity and Born charges with their ground state (15 atoms, 4×4×4 k-mesh, further k-points of its own for the field's response): 17 s on 16 vCPUs (AMD EPYC).", "pydefect, finite-size charge corrections, 26 runs: 2 to 4 s each on 4 vCPUs (AMD EPYC), summing to 61 s.", "Its runs, timed or not, include those on the perfect crystal, and the semilocal search for the defect's structures."]}}